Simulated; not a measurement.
{"formula": "ZnSe", "space_group": "P6_3mc", "property": "point defect", "of": {"defect": "In on Zn's site"}, "method": {"name": "DD-RSH-CAM supercell at one k-point, with the atoms held where r²SCAN left them after a search in PBEsol, and corrected for its size", "program": "VASP 6.6.1, with our DFT code for the band gap and the permittivities, and pydefect 0.10.1 for the correction", "known_error": "Seventeen donors' levels were 0.19 eV from measured ones on average, but the six deeper than 0.1 eV were 0.4 off and the worst 1.7."}, "notes": ["Charges from +1 to −1 were calculated, in a supercell of 48 atoms whose images lie 10.4 Å apart. There, at one mean-value k-point, away from Γ, VASP relaxed ten defect structures with PBEsol, and then, with r²SCAN, the best at each charge that the defect held. A relaxation stops, often at its first step in the second functional, once it is predicted to gain under 4 meV more in the first or 8 meV in the second, and that gain is counted. One that runs out of steps may have up to 50 meV left. The size correction (after Kumagai and Oba) uses a static permittivity of 9.1 to 9.6 by axis.", "VASP then ran DD-RSH-CAM on four of the defect's structures and on the perfect cell, with the atoms held. Those are the states that were stable in r²SCAN or might become so, and the hybrid hasn't tested any other charge. The valence-band top is the perfect cell's highest level, moved by r²SCAN's step from its k-point to the true top, and the gap of 3.1 eV is DD-RSH-CAM's by our DFT code. DD-RSH-CAM's share of exact exchange falls from 100% at short range to 16% at long range, which is the inverse of the crystal's electronic permittivity, and is half way between at 0.4 Å.", "Only the nearest neighbours are listed, so longer bonds may be left out.", "The remaining notes are on the crystal's structure and ground state.", "The gap in r²SCAN is typically 20 to 30% too narrow, by our tests."], "caution": "Some of these results are doubtful; see the notes after them.", "structure": {"cell": {"a": 4, "c": 6.57}, "sites": [["Zn", "2b", "1/3", "2/3", 0], ["Se", "2b", "1/3", "2/3", 0.374]], "relaxed_in": "r²SCAN", "starting_structure": "a measured one from the Crystallography Open Database"}, "values": {"host_band_gap_eV": 3.11, "stable_charges": [1, -1], "further_charges_may_be_stable": true, "transition_levels": [{"charges": "+1/-1", "above_valence_band_eV": 3.0, "below_conduction_band_eV": 0.11}]}, "ground_state": {"method": "r²SCAN", "program": "our DFT code", "energy_above_hull_meV_per_atom": 0, "magnetic_order": "none"}, "notes_on_the_results": {"notes": ["As the Fermi level rises through the gap, the defect's charge goes from +1 to −1. (+1/−1) lies 3.00 eV above the valence-band top and 0.11 eV below the conduction-band bottom. It takes more than one electron at once, but there the charge 0 lies 0.07 eV higher, so near that a negative U isn't shown.", "Counting from the valence-band top, the study from r²SCAN's energies, in HSE06's gap of 2.5 eV, has (+1/0) at 2.31 eV. That puts (+1/0) 0.14 eV below HSE06's conduction-band bottom. That study's energy at a charge of 0 isn't plain r²SCAN's, whose self-interaction tends to spread a carrier. The trapped electron's energy is taken from its orbital, as calculated in the same structure without that carrier. Not all of that study's levels are settled.", "At a charge of +1, it has 4 Se at 2.59 Å, where Zn had 4 Se at 2.45 Å. At a charge of −1, it has 4 Se at 2.83 to 3.10 Å, where Zn had 4 Se at 2.45 Å, and lies 0.7 Å off the site, and one Se atom has moved 1.2 Å away from the defect's site.", "No starting structure put a second electron into the first one's distortion, so a state with two may lie lower than any here, which would deepen its level or add one.", "The level (+1/−1) lies so near the conduction-band bottom that the charge −1 may not be stable.", "Another form of this crystal is 4 meV per atom lower, so this one may be unstable to a distortion that this supercell can't hold."]}, "run_times": {"this_property": ["Our DFT code, r²SCAN DFPT permittivity and Born charges with their ground state (4 atoms, 196 k-points, further k-points of its own for the field's response): 24 s on 4 vCPUs (AMD EPYC).", "Our DFT code, RPA@r²SCAN dielectric matrix at one q-point with its ground state (4 atoms, 2×2×2 k-mesh, 817 empty bands, 150 eV screening cutoff): 24 s on 4 vCPUs (Intel Xeon).", "Our DFT code, DD-RSH-CAM single point (4 atoms, 144 k-points): 19 s on 16 vCPUs (AMD EPYC).", "Our DFT code, r²SCAN single point (4 atoms, 144 k-points): 6 s on 4 vCPUs (AMD EPYC).", "Our DFT code, HSE06 single point (4 atoms, 144 k-points): 9 s on 16 vCPUs (AMD EPYC).", "Our DFT code, r²SCAN single point with band energies (4 atoms, 245 k-points, bands at 4 k-points): 7 s on 4 vCPUs (AMD EPYC).", "Our DFT code, r²SCAN DFPT Γ-point phonons, permittivity and Born charges with their ground state (4 atoms, 196 k-points, further k-points of its own for the field's response): 37 s on 4 vCPUs (AMD EPYC).", "pydefect, finite-size charge corrections, 16 runs: 2 to 3 s each on 4 vCPUs, summing to 37 s.", "Its runs, timed or not, include those on the perfect crystal, and the semilocal search for the defect's structures."]}}